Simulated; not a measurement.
{"material": "amorphous C₉₄H₆ at 3.468 g/cm³", "family": "covalent amorphous films", "design": {"base": "C", "second": "H", "second_percent": 6, "third": null, "third_percent": 0, "fourth": null, "fourth_percent": 0, "packing": 103}, "nominal_atomic_percent": {"C": 94.0, "H": 6.0}, "method": "One cell of this glass, which learned potentials quenched from the melt and DFT then relaxed. One cell's values scatter about the glass's. Springs hindered gas molecules from forming while it was hot, and where there is Si they also hinder any O from bonding to C or H. The density is an input. So fast a quench leaves far more dangling bonds than a real film has, and the composition may really crystallise or unmix. VASP then calculated the cells in r²SCAN+rVV10 at one k-point, without spin. A cell counts as relaxed if no force is over 0.15 eV/Å. A learned potential proposes how the ions follow a strain or a field, and directions in which it slides are pinned. That can leave one cell's modulus a fifth too high. The moduli are Voigt's averages, an upper bound. Neighbours are counted within 0.4 Å of the sum of their covalent radii but not across four-membered rings, and their means are over the atoms other than hydrogen. The mean bond length averages each kind of bond's median, and leaves out bonds to hydrogen. The formation energy is from the elements' crystals and molecules, whose runs had their own cutoff and k-meshes, with no correction. The electrons' responses are plain r²SCAN's. The spectrum is of independent electrons on a finer mesh, with the empty bands raised by HSE06's shift. The index is at 633 nm, from ε∞ in a finite field, with that spectrum's dispersion. A defect's absorption can pull a cell's index below √ε∞.", "check_against_measurements": {"summary": "Against measurements on deposited films, at their measured densities, this method's mean error, and its root-mean-square error in a change, were: Young's modulus 15% high and 31% (9 cases, and 4 with no value); index 31% high and 76% (10 cases, and 7 with no value); dielectric constant κ 4% low and 23% (13 cases, and 1 with no value). Over amorphous materials of all sorts, they were 1% high and 2% for 50 bond lengths, and 1% high and 13% for 53 coordination numbers. The index did no better than predicting no change. No formation energy or thermal conductivity was compared.", "properties": {"Young's modulus": {"bar": "missed, with an error in a change of 31%, against a bar of 22% and 143% for predicting no change", "least_change_taken_as_resolved": "37%"}, "dielectric constant κ": {"bar": "missed, with an error in a change of 23%, against a bar of 15% and 40% for predicting no change", "least_change_taken_as_resolved": "27%"}, "mean bond length": {"bar": "missed, with an error in a change of 2.7% among films, against a bar of 2% and 22% for predicting no change", "least_change_taken_as_resolved": "4%"}, "mean coordination number": {"bar": "missed, with an error in a change of 13% (15% among films), against a bar of 10% and 69% for predicting no change", "least_change_taken_as_resolved": "17%"}}, "failed": {"refractive index": "an error in a change of 76%, against a bar of 3.5% and 18% for predicting no change"}}, "atoms_in_the_cell": {"C": 96, "H": 6}, "density_g_per_cm3": 3.468, "youngs_modulus_gpa": 974.697, "mean_coordination": 3.875, "mean_bond_length_angstrom": 1.504, "formation_energy_ev_per_atom": 0.592, "pressure_gpa": 40.097, "bulk_modulus_gpa": 497.396, "shear_modulus_gpa": 415.33, "hse06_gap_between_levels_at_gamma_ev": 0.519, "failures": ["It gave no response to a field. Its gap in r²SCAN is under 0.25 eV, which is too narrow for a finite field."], "structure_from_the_learned_potential": {"cubic_cell_side_angstrom": 8.218, "positions_angstrom": {"C": [[3.075, 0.184, 6.361], [1.106, 2.857, 4.992], [0.068, 5.327, 0.991], [3.891, 1.636, 1.449], [3.756, 4.138, 4.268], [3.276, 0.529, 4.909], [4.411, 2.978, 1.344], [3.919, 4.543, 6.543], [1.655, 4.974, 3.141], [4.684, 5.351, 0.33], [2.913, 4.581, 5.49], [7.791, 3.064, 0.761], [5.624, 5.439, 4.86], [4.564, 5.385, 3.911], [1.082, 4.626, 1.827], [5.086, 3.145, 8.204], [7.431, 6.555, 5.763], [2.768, 6.139, 5.377], [1.617, 3.853, 5.81], [6.506, 1.35, 7.057], [4.041, 1.373, 2.928], [1.393, 7.223, 3.63], [0.787, 3.117, 1.685], [7.326, 4.19, 3.559], [5.742, 2.858, 2.171], [3.566, 6.439, 4.177], [5.827, 1.837, 0.05], [0.111, 6.633, 3.065], [7.875, 7.921, 6.083], [5.203, 6.797, 8.012], [6.701, 2.039, 1.192], [8.148, 1.081, 2.67], [3.337, 4.996, 7.779], [0.876, 2.113, 2.701], [5.228, 2.683, 5.811], [7.27, 5.885, 7.109], [4.665, 0.905, 0.288], [1.908, 2.509, 3.759], [6.975, 7.292, 1.265], [6.054, 6.76, 2.353], [7.839, 0.745, 4.977], [4.352, 3.191, 6.897], [6.508, 3.555, 6.033], [4.995, 3.217, 4.455], [6.658, 7.051, 8.029], [3.375, 3.916, 1.902], [3.159, 7.23, 0.747], [0.219, 5.28, 3.736], [2.497, 6.345, 3.106], [4.775, 6.801, 6.58], [5.362, 1.095, 6.144], [2.233, 3.835, 8.065], [6.398, 4.226, 2.374], [5.85, 4.416, 0.067], [7.521, 0.388, 3.718], [1.045, 4.064, 7.206], [7.469, 0.763, 1.41], [2.95, 1.458, 3.979], [4.788, 7.46, 2.101], [6.276, 4.773, 6.944], [5.115, 5.39, 6.217], [1.431, 6.744, 5.124], [0.301, 5.79, 5.106], [7.053, 4.394, 1.037], [4.567, 7.75, 0.672], [5.328, 7.74, 5.454], [1.037, 7.564, 6.341], [2.191, 0.045, 0.945], [7.422, 2.494, 6.49], [2.603, 1.351, 0.935], [6.962, 7.217, 3.526], [6.349, 6.752, 4.834], [4.186, 5.25, 1.697], [2.718, 3.804, 3.295], [0.385, 5.442, 7.699], [0.938, 7.625, 0.574], [1.246, 6.676, 7.603], [2.714, 6.398, 7.759], [6.327, 4.133, 4.657], [1.664, 0.617, 6.534], [5.364, 5.322, 2.589], [3.318, 6.934, 6.525], [4.529, 0.102, 3.107], [1.029, 1.596, 7.624], [5.264, 2.225, 3.408], [8.206, 2.069, 5.326], [0.113, 0.563, 0.175], [0.065, 6.72, 1.547], [3.413, 6.464, 1.955], [2.063, 3.884, 1.197], [7.277, 0.137, 7.369], [4.233, 7.803, 4.389], [0.145, 2.867, 7.536], [3.346, 2.195, 6.954], [2.331, 2.252, 8.019], [4.113, 0.978, 7.041]], "H": [[7.8, 3.229, 3.523], [1.542, 0.036, 3.43], [6.023, 1.563, 3.811], [1.518, 1.101, 5.612], [0.519, 4.928, 5.679], [2.855, 2.256, 6.012]]}}, "structure_relaxed_by_dft": {"cubic_cell_side_angstrom": 8.218, "positions_angstrom": {"C": [[3.069, 0.18, 6.356], [1.111, 2.868, 4.992], [0.07, 5.326, 0.984], [3.903, 1.631, 1.439], [3.757, 4.143, 4.276], [3.275, 0.524, 4.901], [4.425, 2.983, 1.343], [3.918, 4.541, 6.541], [1.653, 4.958, 3.149], [4.685, 5.35, 0.331], [2.915, 4.589, 5.491], [7.8, 3.062, 0.761], [5.625, 5.438, 4.863], [4.57, 5.386, 3.905], [1.083, 4.615, 1.834], [5.092, 3.149, 8.201], [7.43, 6.559, 5.765], [2.769, 6.13, 5.378], [1.624, 3.834, 5.814], [6.511, 1.346, 7.06], [4.071, 1.379, 2.926], [1.387, 7.216, 3.628], [0.801, 3.103, 1.69], [7.326, 4.188, 3.558], [5.747, 2.858, 2.166], [3.563, 6.439, 4.171], [5.832, 1.838, 0.049], [0.109, 6.608, 3.073], [7.856, 7.928, 6.082], [5.202, 6.802, 8.013], [6.703, 2.039, 1.191], [8.148, 1.069, 2.669], [3.34, 4.993, 7.783], [0.868, 2.104, 2.72], [5.236, 2.685, 5.812], [7.266, 5.89, 7.114], [4.664, 0.907, 0.286], [1.915, 2.502, 3.764], [6.98, 7.31, 1.276], [6.056, 6.76, 2.367], [7.812, 0.742, 4.971], [4.362, 3.194, 6.896], [6.514, 3.545, 6.032], [4.987, 3.231, 4.455], [6.66, 7.054, 8.033], [3.382, 3.906, 1.909], [3.158, 7.233, 0.758], [0.229, 5.259, 3.747], [2.49, 6.335, 3.115], [4.776, 6.804, 6.581], [5.37, 1.093, 6.14], [2.246, 3.835, 8.063], [6.4, 4.225, 2.371], [5.852, 4.42, 0.07], [7.52, 0.363, 3.703], [1.043, 4.071, 7.21], [7.46, 0.767, 1.404], [2.959, 1.452, 3.971], [4.781, 7.443, 2.1], [6.28, 4.774, 6.944], [5.115, 5.391, 6.222], [1.431, 6.747, 5.126], [0.301, 5.787, 5.114], [7.055, 4.392, 1.033], [4.567, 7.753, 0.674], [5.331, 7.74, 5.452], [1.03, 7.579, 6.331], [2.196, 0.058, 0.943], [7.434, 2.479, 6.493], [2.612, 1.364, 0.915], [6.968, 7.195, 3.528], [6.35, 6.752, 4.836], [4.187, 5.247, 1.703], [2.723, 3.794, 3.3], [0.387, 5.451, 7.696], [0.939, 7.627, 0.567], [1.242, 6.692, 7.602], [2.711, 6.399, 7.766], [6.32, 4.134, 4.651], [1.657, 0.635, 6.531], [5.371, 5.319, 2.589], [3.315, 6.927, 6.53], [4.564, 0.1, 3.112], [1.029, 1.6, 7.629], [5.266, 2.241, 3.409], [8.191, 2.068, 5.304], [0.112, 0.567, 0.174], [0.072, 6.72, 1.55], [3.421, 6.472, 1.97], [2.068, 3.874, 1.203], [7.274, 0.127, 7.375], [4.233, 7.792, 4.392], [0.146, 2.869, 7.545], [3.349, 2.196, 6.938], [2.331, 2.263, 8.012], [4.117, 0.981, 7.034]], "H": [[7.785, 3.223, 3.532], [1.526, 0.029, 3.407], [6.021, 1.596, 3.833], [1.493, 1.139, 5.627], [0.462, 4.944, 5.713], [2.873, 2.267, 5.988]]}}, "run_times": ["melt and quenches on learned NEPs in LAMMPS, and an anneal on PET-MAD-S 1.6, 6 runs (102 to 103 atoms): 6,676 to 6,849 s each on 4 vCPUs (AMD EPYC).", "r²SCAN+rVV10 relaxation in VASP, 6 runs (102 to 103 atoms): 211 to 1,366 s each on 16 vCPUs (AMD EPYC).", "r²SCAN response to a field in VASP, 3 runs (102 to 103 atoms): 520 to 648 s each on 16 vCPUs (AMD EPYC).", "r²SCAN+rVV10 force constants in VASP, with no result: 326 s on 16 vCPUs (AMD EPYC).", "r²SCAN+rVV10 elastic constants in VASP, 6 runs (102 to 103 atoms): 492 to 1,819 s each on 16 vCPUs (AMD EPYC).", "HSE06 levels in VASP, 4 runs (102 to 103 atoms): 54 to 371 s each on 16 vCPUs (AMD EPYC, Intel Xeon).", "r²SCAN optical spectrum in VASP, 4 runs (102 to 103 atoms): 167 to 270 s each on 16 vCPUs (AMD EPYC, Intel Xeon).", "r²SCAN+rVV10 force constants in VASP, 2 runs (102 to 103 atoms): 389 to 464 s each on 16 vCPUs (AMD EPYC, Intel Xeon).", "r²SCAN response to a field in VASP, with no result: 39 s on 16 vCPUs (AMD EPYC)."]}